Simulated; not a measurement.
{"material": "amorphous Zn₀.₈Mg₀.₂O₁ on GaN", "family": "amorphous insulators on GaN and silicon carbide", "design": {"channel": "GaN", "host": "Zn", "guest": "Mg", "share": 0.2, "nitrogen": 0}, "what": "one periodic stack of partly crystallised Zn₀.₈Mg₀.₂O₁ and GaN(0001), with two interfaces", "formula": "Ga120Mg15Zn60H18N120O84", "method": "Quenched from the melt with the learned potential PET-MAD, and partly relaxed in r²SCAN with the channel's inner planes held. The barriers use this stack's line-up, HSE06 edges for the channel, and dielectric-dependent PBE0 edges for the vibrating glass. The channel is two mirrored halves, whose backs are capped with hydrogen and face each other across a gap.", "check_against_measurements": {"summary": "Barriers for holes were compared with 18 photoemission values from three groups, mostly of simple oxides on GaN. A change of insulator within one group's values was 0.63 eV off, against 1.03 eV for predicting no change, but among the metal oxides alone it was hardly better than predicting no change. Barriers for electrons failed the same check (1.6 eV off, no better than no change), and oxynitrides, the interface's own dipole and the other properties are unchecked.", "properties": {"barrier for holes": {"bar": "missed, with an error in a change of 0.63 eV, where 0.5 was allowed and predicting no change gives 1.03", "least_change_taken_as_resolved": "0.65 eV"}}, "failed": {"barrier for electrons": "an error in a change of 1.63 eV, against a bar of 0.50 and 1.60 for predicting no change"}}, "known_limit": "Against 12 measured cases on GaN and SiC, ten of this method's conduction edges were within about 0.8 eV, as often high as low. MgO's was about 3 eV too low, and that of an oxide of Al and Ti 1.5 eV too high. So a change in the barrier for electrons between insulators was no better than predicting none.", "caveats": ["By our own rule, a cell is partly crystallised if its cations' strongest Bragg peak is over half a perfect crystal's. Glassy ones have 0.15 to 0.4 of it, and some lie between.", "The hybrid's gaps of these glasses can miss those of real films by about 2 eV either way. Silica's is 9.9 eV against a measured 8.9 (Afanas'ev and Stesmans, 2000), and MgO's barriers on GaN are 2.3 eV for holes and 0.1 for electrons, against a measured 1.2 and 2.8 (Supardan and colleagues, 2019)."], "against_photoemission": "This very pair wasn't compared. In the check's ZnO on GaN, the barrier for holes is 0.71 eV below one group's measured value. This design may miss by another amount.", "quench_ps": 14.4, "partly_crystallised": true, "strongest_bragg_peak_of_the_cations": 0.681, "barriers_ev": {"electrons": -0.89, "holes": 1.034}, "r2scan_gap_at_one_k_point_ev": 1.749, "largest_force_left_ev_angstrom": 0.136, "structure_from_learned_potential": {"lattice_angstrom": [[9.567, 5.524, 0.0], [-9.567, 5.524, 0.0], [0.0, 0.0, 51.025]], "sites_fractional": [["Ga", 0.9972, 0.502, 0.5486], ["Ga", 0.1595, 0.8316, 0.5495], ["Ga", 0.9991, 0.9978, 0.5496], ["Ga", 0.163, 0.3311, 0.5496], ["Ga", 0.3318, 0.6695, 0.5482], ["Ga", 0.3319, 0.1653, 0.5515], ["Ga", 0.4924, 0.4992, 0.5495], ["Ga", 0.6623, 0.8317, 0.5501], ["Ga", 0.4995, 0.9997, 0.5498], ["Ga", 0.665, 0.3317, 0.5499], ["Ga", 0.825, 0.6633, 0.55], ["Ga", 0.8326, 0.1638, 0.5503], ["N", 0.164, 0.6683, 0.5365], ["N", 0.3308, 0.9997, 0.5381], ["N", 0.1671, 0.1657, 0.5378], ["N", 0.3271, 0.4987, 0.5367], ["N", 0.4996, 0.8354, 0.5365], ["N", 0.4967, 0.3319, 0.5382], ["N", 0.6599, 0.6644, 0.5372], ["N", 0.8318, 0.9979, 0.5375], ["N", 0.6668, 0.1661, 0.5376], ["N", 0.8283, 0.4988, 0.537], ["N", 0.9929, 0.8293, 0.537], ["N", 0.9968, 0.3322, 0.5374], ["Ga", 0.1664, 0.6671, 0.4986], ["Ga", 0.3331, 0.0002, 0.4994], ["Ga", 0.1672, 0.1665, 0.4993], ["Ga", 0.3326, 0.4997, 0.4987], ["Ga", 0.5005, 0.834, 0.4987], ["Ga", 0.4994, 0.3329, 0.4995], ["Ga", 0.666, 0.6666, 0.4991], ["Ga", 0.8331, 0.9997, 0.4992], ["Ga", 0.667, 0.1666, 0.4992], ["Ga", 0.8325, 0.5, 0.4989], ["Ga", 0.9989, 0.8326, 0.4989], ["Ga", 0.9995, 0.333, 0.4991], ["N", 0.0, 0.5, 0.4864], ["N", 0.1667, 0.8333, 0.4864], ["N", 0.0, 0.0, 0.4864], ["N", 0.1667, 0.3333, 0.4864], ["N", 0.3333, 0.6667, 0.4864], ["N", 0.3333, 0.1667, 0.4864], ["N", 0.5, 0.5, 0.4864], ["N", 0.6667, 0.8333, 0.4864], ["N", 0.5, 0.0, 0.4864], ["N", 0.6667, 0.3333, 0.4864], ["N", 0.8333, 0.6667, 0.4864], ["N", 0.8333, 0.1667, 0.4864], ["Ga", 0.0, 0.5, 0.4481], ["Ga", 0.1667, 0.8333, 0.4481], ["Ga", 0.0, 0.0, 0.4481], ["Ga", 0.1667, 0.3333, 0.4481], ["Ga", 0.3333, 0.6667, 0.4481], ["Ga", 0.3333, 0.1667, 0.4481], ["Ga", 0.5, 0.5, 0.4481], ["Ga", 0.6667, 0.8333, 0.4481], ["Ga", 0.5, 0.0, 0.4481], ["Ga", 0.6667, 0.3333, 0.4481], ["Ga", 0.8333, 0.6667, 0.4481], ["Ga", 0.8333, 0.1667, 0.4481], ["N", 0.1667, 0.6667, 0.4355], ["N", 0.3333, 1.0, 0.4355], ["N", 0.1667, 0.1667, 0.4355], ["N", 0.3333, 0.5, 0.4355], ["N", 0.5, 0.8333, 0.4355], ["N", 0.5, 0.3333, 0.4355], ["N", 0.6667, 0.6667, 0.4355], ["N", 0.8333, 1.0, 0.4355], ["N", 0.6667, 0.1667, 0.4355], ["N", 0.8333, 0.5, 0.4355], ["N", 0.0, 0.8333, 0.4355], ["N", 1.0, 0.3333, 0.4355], ["Ga", 0.1667, 0.6667, 0.3972], ["Ga", 0.3333, 1.0, 0.3972], ["Ga", 0.1667, 0.1667, 0.3972], ["Ga", 0.3333, 0.5, 0.3972], ["Ga", 0.5, 0.8333, 0.3972], ["Ga", 0.5, 0.3333, 0.3972], ["Ga", 0.6667, 0.6667, 0.3972], ["Ga", 0.8333, 1.0, 0.3972], ["Ga", 0.6667, 0.1667, 0.3972], ["Ga", 0.8333, 0.5, 0.3972], ["Ga", 0.0, 0.8333, 0.3972], ["Ga", 1.0, 0.3333, 0.3972], ["N", 0.0, 0.5, 0.3846], ["N", 0.1667, 0.8333, 0.3846], ["N", 0.0, 0.0, 0.3846], ["N", 0.1667, 0.3333, 0.3846], ["N", 0.3333, 0.6667, 0.3846], ["N", 0.3333, 0.1667, 0.3846], ["N", 0.5, 0.5, 0.3846], ["N", 0.6667, 0.8333, 0.3846], ["N", 0.5, 0.0, 0.3846], ["N", 0.6667, 0.3333, 0.3846], ["N", 0.8333, 0.6667, 0.3846], ["N", 0.8333, 0.1667, 0.3846], ["Ga", 0.0, 0.5, 0.3463], ["Ga", 0.1667, 0.8333, 0.3463], ["Ga", 0.0, 0.0, 0.3463], ["Ga", 0.1667, 0.3333, 0.3463], ["Ga", 0.3333, 0.6667, 0.3463], ["Ga", 0.3333, 0.1667, 0.3463], ["Ga", 0.5, 0.5, 0.3463], ["Ga", 0.6667, 0.8333, 0.3463], ["Ga", 0.5, 0.0, 0.3463], ["Ga", 0.6667, 0.3333, 0.3463], ["Ga", 0.8333, 0.6667, 0.3463], ["Ga", 0.8333, 0.1667, 0.3463], ["N", 0.1667, 0.6667, 0.3337], ["N", 0.3333, 1.0, 0.3337], ["N", 0.1667, 0.1667, 0.3337], ["N", 0.3333, 0.5, 0.3337], ["N", 0.5, 0.8333, 0.3337], ["N", 0.5, 0.3333, 0.3337], ["N", 0.6667, 0.6667, 0.3337], ["N", 0.8333, 1.0, 0.3337], ["N", 0.6667, 0.1667, 0.3337], ["N", 0.8333, 0.5, 0.3337], ["N", 0.0, 0.8333, 0.3337], ["N", 1.0, 0.3333, 0.3337], ["H", 0.3333, 1.0, 0.3137], ["H", 0.1667, 0.1667, 0.3137], ["H", 0.3333, 0.5, 0.3137], ["H", 0.5, 0.8333, 0.3137], ["H", 0.6667, 0.6667, 0.3137], ["H", 0.6667, 0.1667, 0.3137], ["H", 0.8333, 0.5, 0.3137], ["H", 0.0, 0.8333, 0.3137], ["H", 1.0, 0.3333, 0.3137], ["Ga", 0.0038, 0.5029, 0.9998], ["Ga", 0.1707, 0.8342, 0.9992], ["Ga", 0.0035, 0.0013, 0.9996], ["Ga", 0.1628, 0.3308, 0.0005], ["Ga", 0.3321, 0.6641, 1.0], ["Ga", 0.3316, 0.1675, 0.9995], ["Ga", 0.5026, 0.5005, 0.0009], ["Ga", 0.67, 0.8331, 0.9997], ["Ga", 0.5034, 0.0018, 0.0004], ["Ga", 0.6653, 0.3321, 0.9987], ["Ga", 0.8336, 0.6669, 0.0014], ["Ga", 0.8315, 0.1689, 0.0002], ["N", 0.1686, 0.6688, 0.0128], ["N", 0.3348, 0.0017, 0.012], ["N", 0.1669, 0.1669, 0.013], ["N", 0.3323, 0.4976, 0.0125], ["N", 0.5013, 0.8325, 0.0121], ["N", 0.5003, 0.3317, 0.0125], ["N", 0.6673, 0.6676, 0.0135], ["N", 0.8355, 0.0019, 0.0121], ["N", 0.6663, 0.1688, 0.013], ["N", 0.8329, 0.4975, 0.0122], ["N", 0.0038, 0.8345, 0.0123], ["N", 0.9992, 0.3344, 0.0128], ["Ga", 0.1669, 0.6671, 0.0508], ["Ga", 0.3334, 0.0002, 0.0505], ["Ga", 0.1668, 0.1667, 0.0509], ["Ga", 0.3331, 0.4997, 0.0508], ["Ga", 0.5003, 0.8331, 0.0505], ["Ga", 0.5003, 0.3328, 0.0506], ["Ga", 0.6667, 0.667, 0.0512], ["Ga", 0.8338, 0.0003, 0.0505], ["Ga", 0.6668, 0.1674, 0.0509], ["Ga", 0.8331, 0.499, 0.0505], ["Ga", 0.0011, 0.8339, 0.0506], ["Ga", 0.9999, 0.3336, 0.0508], ["N", 0.0, 0.5, 0.0634], ["N", 0.1667, 0.8333, 0.0634], ["N", 0.0, 0.0, 0.0634], ["N", 0.1667, 0.3333, 0.0634], ["N", 0.3333, 0.6667, 0.0634], ["N", 0.3333, 0.1667, 0.0634], ["N", 0.5, 0.5, 0.0634], ["N", 0.6667, 0.8333, 0.0634], ["N", 0.5, 0.0, 0.0634], ["N", 0.6667, 0.3333, 0.0634], ["N", 0.8333, 0.6667, 0.0634], ["N", 0.8333, 0.1667, 0.0634], ["Ga", 0.0, 0.5, 0.1018], ["Ga", 0.1667, 0.8333, 0.1018], ["Ga", 0.0, 0.0, 0.1018], ["Ga", 0.1667, 0.3333, 0.1018], ["Ga", 0.3333, 0.6667, 0.1018], ["Ga", 0.3333, 0.1667, 0.1018], ["Ga", 0.5, 0.5, 0.1018], ["Ga", 0.6667, 0.8333, 0.1018], ["Ga", 0.5, 0.0, 0.1018], ["Ga", 0.6667, 0.3333, 0.1018], ["Ga", 0.8333, 0.6667, 0.1018], ["Ga", 0.8333, 0.1667, 0.1018], ["N", 0.1667, 0.6667, 0.1143], ["N", 0.3333, 1.0, 0.1143], ["N", 0.1667, 0.1667, 0.1143], ["N", 0.3333, 0.5, 0.1143], ["N", 0.5, 0.8333, 0.1143], ["N", 0.5, 0.3333, 0.1143], ["N", 0.6667, 0.6667, 0.1143], ["N", 0.8333, 1.0, 0.1143], ["N", 0.6667, 0.1667, 0.1143], ["N", 0.8333, 0.5, 0.1143], ["N", 0.0, 0.8333, 0.1143], ["N", 1.0, 0.3333, 0.1143], ["Ga", 0.1667, 0.6667, 0.1527], ["Ga", 0.3333, 1.0, 0.1527], ["Ga", 0.1667, 0.1667, 0.1527], ["Ga", 0.3333, 0.5, 0.1527], ["Ga", 0.5, 0.8333, 0.1527], ["Ga", 0.5, 0.3333, 0.1527], ["Ga", 0.6667, 0.6667, 0.1527], ["Ga", 0.8333, 1.0, 0.1527], ["Ga", 0.6667, 0.1667, 0.1527], ["Ga", 0.8333, 0.5, 0.1527], ["Ga", 0.0, 0.8333, 0.1527], ["Ga", 1.0, 0.3333, 0.1527], ["N", 0.0, 0.5, 0.1652], ["N", 0.1667, 0.8333, 0.1652], ["N", 0.0, 0.0, 0.1652], ["N", 0.1667, 0.3333, 0.1652], ["N", 0.3333, 0.6667, 0.1652], ["N", 0.3333, 0.1667, 0.1652], ["N", 0.5, 0.5, 0.1652], ["N", 0.6667, 0.8333, 0.1652], ["N", 0.5, 0.0, 0.1652], ["N", 0.6667, 0.3333, 0.1652], ["N", 0.8333, 0.6667, 0.1652], ["N", 0.8333, 0.1667, 0.1652], ["Ga", 0.0, 0.5, 0.2036], ["Ga", 0.1667, 0.8333, 0.2036], ["Ga", 0.0, 0.0, 0.2036], ["Ga", 0.1667, 0.3333, 0.2036], ["Ga", 0.3333, 0.6667, 0.2036], ["Ga", 0.3333, 0.1667, 0.2036], ["Ga", 0.5, 0.5, 0.2036], ["Ga", 0.6667, 0.8333, 0.2036], ["Ga", 0.5, 0.0, 0.2036], ["Ga", 0.6667, 0.3333, 0.2036], ["Ga", 0.8333, 0.6667, 0.2036], ["Ga", 0.8333, 0.1667, 0.2036], ["N", 0.1667, 0.6667, 0.2161], ["N", 0.3333, 1.0, 0.2161], ["N", 0.1667, 0.1667, 0.2161], ["N", 0.3333, 0.5, 0.2161], ["N", 0.5, 0.8333, 0.2161], ["N", 0.5, 0.3333, 0.2161], ["N", 0.6667, 0.6667, 0.2161], ["N", 0.8333, 1.0, 0.2161], ["N", 0.6667, 0.1667, 0.2161], ["N", 0.8333, 0.5, 0.2161], ["N", 0.0, 0.8333, 0.2161], ["N", 1.0, 0.3333, 0.2161], ["H", 0.3333, 1.0, 0.2361], ["H", 0.1667, 0.1667, 0.2361], ["H", 0.3333, 0.5, 0.2361], ["H", 0.5, 0.8333, 0.2361], ["H", 0.6667, 0.6667, 0.2361], ["H", 0.6667, 0.1667, 0.2361], ["H", 0.8333, 0.5, 0.2361], ["H", 0.0, 0.8333, 0.2361], ["H", 1.0, 0.3333, 0.2361], ["O", 0.8267, 0.6111, 0.8685], ["Zn", 0.8315, 0.9822, 0.6015], ["O", 0.8438, 0.6982, 0.7248], ["Zn", 0.7311, 0.4219, 0.7632], ["Mg", 0.6732, 0.9888, 0.9445], ["O", 0.9741, 0.6653, 0.6306], ["O", 0.9961, 0.5116, 0.5845], ["Zn", 0.6753, 0.1658, 0.6036], ["Zn", 0.9042, 0.1905, 0.8964], ["O", 0.0879, 0.5588, 0.8691], ["Zn", 0.6297, 0.6493, 0.606], ["O", 0.9903, 0.8248, 0.9234], ["Zn", 0.2849, 0.7846, 0.6983], ["Zn", 0.1702, 0.6748, 0.6018], ["Mg", 0.8499, 0.3569, 0.9461], ["O", 0.8857, 0.2129, 0.8597], ["Zn", 0.1749, 0.288, 0.6686], ["Zn", 0.839, 0.6768, 0.9034], ["O", 0.2972, 0.6481, 0.76], ["O", 0.1465, 0.8335, 0.5858], ["Zn", 0.226, 0.7237, 0.8547], ["Mg", 0.2887, 0.6052, 0.8001], ["O", 0.8532, 0.8719, 0.6297], ["Zn", 0.5931, 0.1381, 0.7307], ["O", 0.309, 0.4285, 0.7922], ["O", 0.85, 0.4796, 0.6771], ["Zn", 0.9446, 0.306, 0.7458], ["Zn", 0.4687, 0.8095, 0.7523], ["Mg", 0.1664, 0.4798, 0.943], ["O", 0.1511, 0.319, 0.9639], ["Zn", 0.8536, 0.5325, 0.7152], ["Mg", 0.4898, 0.342, 0.7222], ["O", 0.0673, 0.9591, 0.7429], ["O", 0.6801, 0.3624, 0.7259], ["O", 0.3258, 0.6553, 0.9638], ["O", 0.3356, 0.1633, 0.5897], ["O", 0.6447, 0.047, 0.6372], ["Zn", 0.5037, 0.3436, 0.6021], ["Zn", 0.8176, 0.1037, 0.6955], ["Zn", 0.9963, 0.6751, 0.9481], ["Zn", 0.4407, 0.0884, 0.8852], ["Zn", 0.7362, 0.1272, 0.7878], ["O", 0.6723, 0.6462, 0.6744], ["Zn", 0.7946, 0.7268, 0.8493], ["O", 0.9992, 0.4829, 0.7272], ["Zn", 0.5099, 0.4651, 0.6601], ["O", 0.8089, 0.9414, 0.6801], ["O", 0.4874, 0.305, 0.6827], ["Zn", 0.0017, 0.3504, 0.6016], ["O", 0.0164, 0.5125, 0.9637], ["Zn", 0.0947, 0.2961, 0.7922], ["Zn", 0.7041, 0.8208, 0.8022], ["Mg", 0.6851, 0.4361, 0.8515], ["O", 0.6607, 0.3241, 0.5866], ["Zn", 0.1592, 0.1621, 0.6044], ["O", 0.0059, 0.9971, 0.5859], ["Mg", 0.9866, 0.9852, 0.6602], ["O", 0.4994, 0.835, 0.9249], ["Zn", 0.3095, 0.5081, 0.601], ["Zn", 0.2542, 0.9955, 0.74], ["O", 0.3327, 0.4819, 0.9244], ["O", 0.1868, 0.8034, 0.7274], ["O", 0.78, 0.8172, 0.77], ["O", 0.6453, 0.0481, 0.8215], ["O", 0.6047, 0.0044, 0.7568], ["Mg", 0.1634, 0.8094, 0.6539], ["O", 0.9753, 0.2787, 0.6751], ["O", 0.5081, 0.4977, 0.965], ["O", 0.4669, 0.4897, 0.5857], ["O", 0.4391, 0.7733, 0.6835], ["O", 0.5083, 0.705, 0.6312], ["O", 0.6145, 0.4813, 0.6283], ["O", 0.9885, 0.3598, 0.9183], ["Zn", 0.0338, 0.4579, 0.692], ["Zn", 0.4839, 0.1571, 0.9479], ["O", 0.2866, 0.7581, 0.8198], ["Zn", 0.7568, 0.9506, 0.7486], ["Zn", 0.9251, 0.4751, 0.798], ["O", 0.6597, 0.3293, 0.9612], ["O", 0.0859, 0.4561, 0.809], ["Zn", 0.813, 0.2022, 0.6511], ["O", 0.1334, 0.1498, 0.6411], ["Mg", 0.1711, 0.9851, 0.9411], ["O", 0.811, 0.3935, 0.8298], ["O", 0.6112, 0.4889, 0.7717], ["O", 0.8381, 0.1565, 0.5872], ["O", 0.1852, 0.836, 0.9622], ["Zn", 0.3262, 0.9799, 0.6015], ["O", 0.34, 0.4755, 0.6708], ["Zn", 0.1168, 0.6401, 0.7517], ["O", 0.448, 0.6641, 0.8724], ["Zn", 0.4609, 0.8238, 0.8899], ["O", 0.9134, 0.1318, 0.7984], ["O", 0.6556, 0.8309, 0.5863], ["O", 0.6052, 0.7744, 0.7292], ["O", 0.0158, 0.8316, 0.6734], ["O", 0.6787, 0.8313, 0.9632], ["Mg", 0.9277, 0.7777, 0.7606], ["O", 0.515, 0.0099, 0.9641], ["O", 0.1695, 0.5138, 0.6256], ["O", 0.4442, 0.4912, 0.728], ["O", 0.3097, 0.8353, 0.627], ["Mg", 0.0025, 0.5121, 0.6451], ["O", 0.7869, 0.8735, 0.836], ["O", 0.3368, 0.681, 0.5839], ["O", 0.3592, 0.0573, 0.9186], ["Zn", 0.9773, 0.1558, 0.949], ["O", 0.5062, 0.7126, 0.806], ["Zn", 0.3152, 0.122, 0.6851], ["O", 0.3261, 0.9595, 0.6764], ["Zn", 0.357, 0.8374, 0.9486], ["O", 0.1517, 0.6323, 0.6725], ["O", 0.8827, 0.1162, 0.7306], ["O", 0.1189, 0.3022, 0.7521], ["Zn", 0.0373, 0.843, 0.7098], ["Zn", 0.6245, 0.6329, 0.7494], ["O", 0.3948, 0.9088, 0.8662], ["Zn", 0.4993, 0.6636, 0.9472], ["Zn", 0.3042, 0.4629, 0.7536], ["Mg", 0.6779, 0.511, 0.9461], ["Mg", 0.4901, 0.8372, 0.6065], ["Zn", 0.4644, 0.9014, 0.8264], ["Zn", 0.9714, 0.5047, 0.8978], ["Zn", 0.5147, 0.6498, 0.8408], ["Zn", 0.678, 0.8064, 0.6519], ["Zn", 0.4795, 0.5698, 0.8999], ["Zn", 0.8505, 0.8422, 0.9461], ["O", 0.4215, 0.1472, 0.7336], ["O", 0.1558, 0.3235, 0.5863], ["Zn", 0.8223, 0.4978, 0.6043], ["Zn", 0.8546, 0.0714, 0.8337], ["O", 0.8546, 0.3473, 0.6261], ["O", 0.831, 0.6672, 0.9657], ["O", 0.5807, 0.2424, 0.8667], ["Zn", 0.6674, 0.314, 0.6839], ["Zn", 0.993, 0.4109, 0.8438], ["Zn", 0.9655, 0.8103, 0.6046], ["Zn", 0.842, 0.6478, 0.6598], ["O", 0.8122, 0.3089, 0.7715], ["Zn", 0.6985, 0.2018, 0.8459], ["O", 0.65, 0.6189, 0.9174], ["Zn", 0.5093, 0.9757, 0.6669], ["Zn", 0.4531, 0.6177, 0.7], ["O", 0.5037, 0.0047, 0.5863], ["O", 0.0155, 0.0078, 0.9632], ["O", 0.1556, 0.1407, 0.6954], ["O", 0.3244, 0.1731, 0.9629], ["Zn", 0.4963, 0.4797, 0.8007], ["Mg", 0.3315, 0.3483, 0.9498], ["Zn", 0.7504, 0.7806, 0.7032], ["O", 0.8509, 0.516, 0.9226], ["Zn", 0.0772, 0.138, 0.73], ["O", 0.8037, 0.6529, 0.5862], ["O", 0.8436, 0.0457, 0.9208], ["O", 0.5987, 0.5351, 0.8335], ["Mg", 0.3238, 0.6331, 0.6527], ["O", 0.6519, 0.1303, 0.6929], ["O", 0.821, 0.1758, 0.9641], ["O", 0.9563, 0.621, 0.7723]]}, "structure_after_r2scan": {"lattice_angstrom": [[9.567, 5.524, 0.0], [-9.567, 5.524, 0.0], [0.0, 0.0, 51.025]], "sites_fractional": [["Ga", 0.9985, 0.5012, 0.5489], ["Ga", 0.1607, 0.8306, 0.5495], ["Ga", 0.0002, 0.9967, 0.5496], ["Ga", 0.1641, 0.3301, 0.5495], ["Ga", 0.333, 0.6688, 0.5483], ["Ga", 0.3333, 0.1646, 0.5515], ["Ga", 0.4939, 0.4985, 0.5496], ["Ga", 0.6633, 0.8306, 0.5501], ["Ga", 0.5015, 0.9992, 0.55], ["Ga", 0.6672, 0.3306, 0.5501], ["Ga", 0.8262, 0.6621, 0.55], ["Ga", 0.834, 0.1626, 0.5504], ["N", 0.1651, 0.6674, 0.5366], ["N", 0.3324, 0.999, 0.5382], ["N", 0.1683, 0.1648, 0.5378], ["N", 0.3285, 0.4981, 0.5368], ["N", 0.5007, 0.8347, 0.5366], ["N", 0.4986, 0.3313, 0.5383], ["N", 0.6612, 0.6636, 0.5372], ["N", 0.833, 0.997, 0.5375], ["N", 0.6684, 0.1652, 0.5376], ["N", 0.8299, 0.498, 0.5371], ["N", 0.9942, 0.8285, 0.537], ["N", 0.998, 0.3314, 0.5375], ["Ga", 0.1665, 0.667, 0.4987], ["Ga", 0.3334, 0.0001, 0.4995], ["Ga", 0.1674, 0.1665, 0.4993], ["Ga", 0.3327, 0.4997, 0.4988], ["Ga", 0.5006, 0.834, 0.4988], ["Ga", 0.4997, 0.3329, 0.4995], ["Ga", 0.6661, 0.6666, 0.4991], ["Ga", 0.8332, 0.9996, 0.4992], ["Ga", 0.6672, 0.1665, 0.4993], ["Ga", 0.8327, 0.4999, 0.499], ["Ga", 0.999, 0.8325, 0.499], ["Ga", 0.9996, 0.333, 0.4992], ["N", 0.0, 0.5, 0.4864], ["N", 0.1667, 0.8333, 0.4864], ["N", 0.0, 0.0, 0.4864], ["N", 0.1667, 0.3333, 0.4864], ["N", 0.3333, 0.6667, 0.4864], ["N", 0.3333, 0.1667, 0.4864], ["N", 0.5, 0.5, 0.4864], ["N", 0.6667, 0.8333, 0.4864], ["N", 0.5, 0.0, 0.4864], ["N", 0.6667, 0.3333, 0.4864], ["N", 0.8333, 0.6667, 0.4864], ["N", 0.8333, 0.1667, 0.4864], ["Ga", 0.0, 0.5, 0.4481], ["Ga", 0.1667, 0.8333, 0.4481], ["Ga", 0.0, 0.0, 0.4481], ["Ga", 0.1667, 0.3333, 0.4481], ["Ga", 0.3333, 0.6667, 0.4481], ["Ga", 0.3333, 0.1667, 0.4481], ["Ga", 0.5, 0.5, 0.4481], ["Ga", 0.6667, 0.8333, 0.4481], ["Ga", 0.5, 0.0, 0.4481], ["Ga", 0.6667, 0.3333, 0.4481], ["Ga", 0.8333, 0.6667, 0.4481], ["Ga", 0.8333, 0.1667, 0.4481], ["N", 0.1667, 0.6667, 0.4355], ["N", 0.3333, 1.0, 0.4355], ["N", 0.1667, 0.1667, 0.4355], ["N", 0.3333, 0.5, 0.4355], ["N", 0.5, 0.8333, 0.4355], ["N", 0.5, 0.3333, 0.4355], ["N", 0.6667, 0.6667, 0.4355], ["N", 0.8333, 1.0, 0.4355], ["N", 0.6667, 0.1667, 0.4355], ["N", 0.8333, 0.5, 0.4355], ["N", 0.0, 0.8333, 0.4355], ["N", 1.0, 0.3333, 0.4355], ["Ga", 0.1667, 0.6667, 0.3972], ["Ga", 0.3333, 1.0, 0.3972], ["Ga", 0.1667, 0.1667, 0.3972], ["Ga", 0.3333, 0.5, 0.3972], ["Ga", 0.5, 0.8333, 0.3972], ["Ga", 0.5, 0.3333, 0.3972], ["Ga", 0.6667, 0.6667, 0.3972], ["Ga", 0.8333, 1.0, 0.3972], ["Ga", 0.6667, 0.1667, 0.3972], ["Ga", 0.8333, 0.5, 0.3972], ["Ga", 0.0, 0.8333, 0.3972], ["Ga", 1.0, 0.3333, 0.3972], ["N", 0.0, 0.5, 0.3846], ["N", 0.1667, 0.8333, 0.3846], ["N", 0.0, 0.0, 0.3846], ["N", 0.1667, 0.3333, 0.3846], ["N", 0.3333, 0.6667, 0.3846], ["N", 0.3333, 0.1667, 0.3846], ["N", 0.5, 0.5, 0.3846], ["N", 0.6667, 0.8333, 0.3846], ["N", 0.5, 0.0, 0.3846], ["N", 0.6667, 0.3333, 0.3846], ["N", 0.8333, 0.6667, 0.3846], ["N", 0.8333, 0.1667, 0.3846], ["Ga", 0.0, 0.5, 0.3463], ["Ga", 0.1667, 0.8333, 0.3463], ["Ga", 0.0, 0.0, 0.3463], ["Ga", 0.1667, 0.3333, 0.3463], ["Ga", 0.3333, 0.6667, 0.3463], ["Ga", 0.3333, 0.1667, 0.3463], ["Ga", 0.5, 0.5, 0.3463], ["Ga", 0.6667, 0.8333, 0.3463], ["Ga", 0.5, 0.0, 0.3463], ["Ga", 0.6667, 0.3333, 0.3463], ["Ga", 0.8333, 0.6667, 0.3463], ["Ga", 0.8333, 0.1667, 0.3463], ["N", 0.1667, 0.6667, 0.3337], ["N", 0.3333, 1.0, 0.3337], ["N", 0.1667, 0.1667, 0.3337], ["N", 0.3333, 0.5, 0.3337], ["N", 0.5, 0.8333, 0.3337], ["N", 0.5, 0.3333, 0.3337], ["N", 0.6667, 0.6667, 0.3337], ["N", 0.8333, 1.0, 0.3337], ["N", 0.6667, 0.1667, 0.3337], ["N", 0.8333, 0.5, 0.3337], ["N", 0.0, 0.8333, 0.3337], ["N", 1.0, 0.3333, 0.3337], ["H", 0.3333, 1.0, 0.3137], ["H", 0.1667, 0.1667, 0.3137], ["H", 0.3333, 0.5, 0.3137], ["H", 0.5, 0.8333, 0.3137], ["H", 0.6667, 0.6667, 0.3137], ["H", 0.6667, 0.1667, 0.3137], ["H", 0.8333, 0.5, 0.3137], ["H", 0.0, 0.8333, 0.3137], ["H", 1.0, 0.3333, 0.3137], ["Ga", 0.0058, 0.5048, 0.9999], ["Ga", 0.1726, 0.8357, 0.9993], ["Ga", 0.0052, 0.0031, 0.9999], ["Ga", 0.1647, 0.3325, 0.0005], ["Ga", 0.3339, 0.6654, 0.0], ["Ga", 0.333, 0.1692, 0.9996], ["Ga", 0.5044, 0.5021, 0.0008], ["Ga", 0.6717, 0.8347, 0.9999], ["Ga", 0.5051, 0.0037, 0.0006], ["Ga", 0.6671, 0.334, 0.9988], ["Ga", 0.8351, 0.6685, 0.0013], ["Ga", 0.833, 0.1707, 0.0003], ["N", 0.1708, 0.6705, 0.0129], ["N", 0.3365, 0.0034, 0.012], ["N", 0.1687, 0.1688, 0.013], ["N", 0.3343, 0.4992, 0.0124], ["N", 0.5029, 0.834, 0.012], ["N", 0.5019, 0.3334, 0.0124], ["N", 0.6689, 0.669, 0.0134], ["N", 0.8371, 0.0037, 0.0121], ["N", 0.668, 0.1706, 0.013], ["N", 0.8347, 0.4994, 0.0121], ["N", 0.0055, 0.8359, 0.0123], ["N", 0.0011, 0.3361, 0.0128], ["Ga", 0.1671, 0.6673, 0.0509], ["Ga", 0.3335, 0.0005, 0.0505], ["Ga", 0.1671, 0.167, 0.051], ["Ga", 0.3333, 0.4998, 0.0507], ["Ga", 0.5004, 0.8333, 0.0505], ["Ga", 0.5004, 0.333, 0.0506], ["Ga", 0.6668, 0.6671, 0.0512], ["Ga", 0.8339, 0.0006, 0.0505], ["Ga", 0.6669, 0.1677, 0.051], ["Ga", 0.8332, 0.4992, 0.0505], ["Ga", 0.0012, 0.834, 0.0506], ["Ga", 0.0001, 0.3338, 0.0509], ["N", 0.0, 0.5, 0.0634], ["N", 0.1667, 0.8333, 0.0634], ["N", 0.0, 0.0, 0.0634], ["N", 0.1667, 0.3333, 0.0634], ["N", 0.3333, 0.6667, 0.0634], ["N", 0.3333, 0.1667, 0.0634], ["N", 0.5, 0.5, 0.0634], ["N", 0.6667, 0.8333, 0.0634], ["N", 0.5, 0.0, 0.0634], ["N", 0.6667, 0.3333, 0.0634], ["N", 0.8333, 0.6667, 0.0634], ["N", 0.8333, 0.1667, 0.0634], ["Ga", 0.0, 0.5, 0.1018], ["Ga", 0.1667, 0.8333, 0.1018], ["Ga", 0.0, 0.0, 0.1018], ["Ga", 0.1667, 0.3333, 0.1018], ["Ga", 0.3333, 0.6667, 0.1018], ["Ga", 0.3333, 0.1667, 0.1018], ["Ga", 0.5, 0.5, 0.1018], ["Ga", 0.6667, 0.8333, 0.1018], ["Ga", 0.5, 0.0, 0.1018], ["Ga", 0.6667, 0.3333, 0.1018], ["Ga", 0.8333, 0.6667, 0.1018], ["Ga", 0.8333, 0.1667, 0.1018], ["N", 0.1667, 0.6667, 0.1143], ["N", 0.3333, 1.0, 0.1143], ["N", 0.1667, 0.1667, 0.1143], ["N", 0.3333, 0.5, 0.1143], ["N", 0.5, 0.8333, 0.1143], ["N", 0.5, 0.3333, 0.1143], ["N", 0.6667, 0.6667, 0.1143], ["N", 0.8333, 1.0, 0.1143], ["N", 0.6667, 0.1667, 0.1143], ["N", 0.8333, 0.5, 0.1143], ["N", 0.0, 0.8333, 0.1143], ["N", 1.0, 0.3333, 0.1143], ["Ga", 0.1667, 0.6667, 0.1527], ["Ga", 0.3333, 1.0, 0.1527], ["Ga", 0.1667, 0.1667, 0.1527], ["Ga", 0.3333, 0.5, 0.1527], ["Ga", 0.5, 0.8333, 0.1527], ["Ga", 0.5, 0.3333, 0.1527], ["Ga", 0.6667, 0.6667, 0.1527], ["Ga", 0.8333, 1.0, 0.1527], ["Ga", 0.6667, 0.1667, 0.1527], ["Ga", 0.8333, 0.5, 0.1527], ["Ga", 0.0, 0.8333, 0.1527], ["Ga", 1.0, 0.3333, 0.1527], ["N", 0.0, 0.5, 0.1652], ["N", 0.1667, 0.8333, 0.1652], ["N", 0.0, 0.0, 0.1652], ["N", 0.1667, 0.3333, 0.1652], ["N", 0.3333, 0.6667, 0.1652], ["N", 0.3333, 0.1667, 0.1652], ["N", 0.5, 0.5, 0.1652], ["N", 0.6667, 0.8333, 0.1652], ["N", 0.5, 0.0, 0.1652], ["N", 0.6667, 0.3333, 0.1652], ["N", 0.8333, 0.6667, 0.1652], ["N", 0.8333, 0.1667, 0.1652], ["Ga", 0.0, 0.5, 0.2036], ["Ga", 0.1667, 0.8333, 0.2036], ["Ga", 0.0, 0.0, 0.2036], ["Ga", 0.1667, 0.3333, 0.2036], ["Ga", 0.3333, 0.6667, 0.2036], ["Ga", 0.3333, 0.1667, 0.2036], ["Ga", 0.5, 0.5, 0.2036], ["Ga", 0.6667, 0.8333, 0.2036], ["Ga", 0.5, 0.0, 0.2036], ["Ga", 0.6667, 0.3333, 0.2036], ["Ga", 0.8333, 0.6667, 0.2036], ["Ga", 0.8333, 0.1667, 0.2036], ["N", 0.1667, 0.6667, 0.2161], ["N", 0.3333, 1.0, 0.2161], ["N", 0.1667, 0.1667, 0.2161], ["N", 0.3333, 0.5, 0.2161], ["N", 0.5, 0.8333, 0.2161], ["N", 0.5, 0.3333, 0.2161], ["N", 0.6667, 0.6667, 0.2161], ["N", 0.8333, 1.0, 0.2161], ["N", 0.6667, 0.1667, 0.2161], ["N", 0.8333, 0.5, 0.2161], ["N", 0.0, 0.8333, 0.2161], ["N", 1.0, 0.3333, 0.2161], ["H", 0.3333, 1.0, 0.2361], ["H", 0.1667, 0.1667, 0.2361], ["H", 0.3333, 0.5, 0.2361], ["H", 0.5, 0.8333, 0.2361], ["H", 0.6667, 0.6667, 0.2361], ["H", 0.6667, 0.1667, 0.2361], ["H", 0.8333, 0.5, 0.2361], ["H", 0.0, 0.8333, 0.2361], ["H", 1.0, 0.3333, 0.2361], ["O", 0.8534, 0.6199, 0.8694], ["Zn", 0.8332, 0.9778, 0.6014], ["O", 0.8617, 0.6971, 0.7246], ["Zn", 0.7564, 0.4289, 0.7638], ["Mg", 0.6777, 0.9924, 0.9448], ["O", 0.9791, 0.6605, 0.6305], ["O", 0.9989, 0.5095, 0.5848], ["Zn", 0.681, 0.1639, 0.604], ["Zn", 0.9133, 0.196, 0.8972], ["O", 0.1048, 0.5608, 0.8709], ["Zn", 0.6349, 0.6485, 0.6062], ["O", 0.9954, 0.8294, 0.9238], ["Zn", 0.2993, 0.7774, 0.6988], ["Zn", 0.1732, 0.6741, 0.6022], ["Mg", 0.8532, 0.3612, 0.946], ["O", 0.9019, 0.2157, 0.8603], ["Zn", 0.1876, 0.2774, 0.6693], ["Zn", 0.843, 0.6826, 0.9037], ["O", 0.3147, 0.6464, 0.7604], ["O", 0.1491, 0.8317, 0.5858], ["Zn", 0.2504, 0.7165, 0.8556], ["Mg", 0.3111, 0.6039, 0.8002], ["O", 0.8525, 0.8623, 0.6292], ["Zn", 0.6129, 0.1378, 0.7311], ["O", 0.3259, 0.4246, 0.7934], ["O", 0.8646, 0.4786, 0.6774], ["Zn", 0.9623, 0.3043, 0.7464], ["Zn", 0.4881, 0.8071, 0.7527], ["Mg", 0.1694, 0.483, 0.9428], ["O", 0.1553, 0.3229, 0.9639], ["Zn", 0.8707, 0.5303, 0.7153], ["Mg", 0.5096, 0.3417, 0.7223], ["O", 0.0865, 0.9575, 0.7431], ["O", 0.6982, 0.3601, 0.7271], ["O", 0.3297, 0.6574, 0.9637], ["O", 0.3382, 0.1622, 0.5898], ["O", 0.6561, 0.0431, 0.6376], ["Zn", 0.508, 0.3423, 0.6016], ["Zn", 0.8344, 0.1017, 0.6959], ["Zn", 0.0001, 0.6781, 0.9482], ["Zn", 0.4584, 0.1003, 0.8862], ["Zn", 0.7546, 0.1277, 0.788], ["O", 0.6826, 0.6418, 0.6747], ["Zn", 0.8069, 0.7251, 0.8495], ["O", 0.0152, 0.4785, 0.7271], ["Zn", 0.5228, 0.4579, 0.6603], ["O", 0.8176, 0.9356, 0.6802], ["O", 0.5074, 0.3033, 0.6831], ["Zn", 0.0061, 0.3488, 0.6016], ["O", 0.0196, 0.5159, 0.9638], ["Zn", 0.1128, 0.295, 0.7936], ["Zn", 0.7289, 0.8254, 0.8018], ["Mg", 0.7059, 0.4452, 0.8527], ["O", 0.6656, 0.322, 0.5867], ["Zn", 0.1605, 0.1598, 0.6043], ["O", 0.0075, 0.9942, 0.5858], ["Mg", 0.987, 0.9742, 0.6585], ["O", 0.5051, 0.8379, 0.9254], ["Zn", 0.3129, 0.5064, 0.6008], ["Zn", 0.2715, 0.9893, 0.7401], ["O", 0.3344, 0.4829, 0.9237], ["O", 0.1997, 0.7981, 0.7273], ["O", 0.8064, 0.8215, 0.7703], ["O", 0.6628, 0.0564, 0.8222], ["O", 0.6236, 0.0045, 0.7573], ["Mg", 0.178, 0.8087, 0.6547], ["O", 0.9872, 0.2729, 0.6754], ["O", 0.5111, 0.5008, 0.9647], ["O", 0.471, 0.4893, 0.5859], ["O", 0.4517, 0.7624, 0.6842], ["O", 0.5133, 0.7027, 0.6313], ["O", 0.6229, 0.4783, 0.6279], ["O", 0.9913, 0.3646, 0.9185], ["Zn", 0.049, 0.4535, 0.6918], ["Zn", 0.4887, 0.1616, 0.9484], ["O", 0.3179, 0.7577, 0.8212], ["Zn", 0.7767, 0.9498, 0.7486], ["Zn", 0.9465, 0.4755, 0.7989], ["O", 0.6633, 0.3331, 0.9612], ["O", 0.1068, 0.458, 0.8105], ["Zn", 0.8283, 0.1959, 0.6507], ["O", 0.1285, 0.1439, 0.6408], ["Mg", 0.1764, 0.9882, 0.9413], ["O", 0.8326, 0.4031, 0.8309], ["O", 0.6328, 0.4919, 0.7729], ["O", 0.8418, 0.1538, 0.5872], ["O", 0.1888, 0.8386, 0.9622], ["Zn", 0.3299, 0.9793, 0.6013], ["O", 0.351, 0.4665, 0.6707], ["Zn", 0.1341, 0.6352, 0.7514], ["O", 0.4556, 0.6753, 0.8713], ["Zn", 0.4772, 0.8368, 0.8902], ["O", 0.9302, 0.1302, 0.8], ["O", 0.6574, 0.8289, 0.5862], ["O", 0.6244, 0.7741, 0.7305], ["O", 0.0284, 0.8314, 0.6731], ["O", 0.6825, 0.8343, 0.9634], ["Mg", 0.9475, 0.7754, 0.7601], ["O", 0.518, 0.0124, 0.9643], ["O", 0.1758, 0.5127, 0.6258], ["O", 0.4611, 0.4884, 0.7287], ["O", 0.3151, 0.8366, 0.6266], ["Mg", 0.0091, 0.5094, 0.6453], ["O", 0.7823, 0.8677, 0.8378], ["O", 0.3393, 0.6796, 0.584], ["O", 0.3677, 0.0651, 0.9186], ["Zn", 0.9812, 0.1595, 0.9495], ["O", 0.5303, 0.699, 0.8033], ["Zn", 0.3395, 0.1172, 0.6887], ["O", 0.3426, 0.9531, 0.6775], ["Zn", 0.3611, 0.8394, 0.9491], ["O", 0.1642, 0.6291, 0.6725], ["O", 0.9019, 0.1156, 0.7309], ["O", 0.1357, 0.3003, 0.7535], ["Zn", 0.0535, 0.8461, 0.7095], ["Zn", 0.642, 0.6325, 0.7505], ["O", 0.4115, 0.9213, 0.8665], ["Zn", 0.5043, 0.6666, 0.947], ["Zn", 0.3228, 0.4582, 0.755], ["Mg", 0.6812, 0.5145, 0.9456], ["Mg", 0.4931, 0.8349, 0.6066], ["Zn", 0.4821, 0.9176, 0.8292], ["Zn", 0.9755, 0.5117, 0.8976], ["Zn", 0.5408, 0.673, 0.8406], ["Zn", 0.6806, 0.8002, 0.6526], ["Zn", 0.4798, 0.5745, 0.8992], ["Zn", 0.8556, 0.8469, 0.9467], ["O", 0.4361, 0.1411, 0.7314], ["O", 0.1588, 0.322, 0.5862], ["Zn", 0.8237, 0.4955, 0.6049], ["Zn", 0.8639, 0.0696, 0.8349], ["O", 0.8608, 0.3422, 0.6267], ["O", 0.8336, 0.6699, 0.9656], ["O", 0.6034, 0.2516, 0.8679], ["Zn", 0.6857, 0.3104, 0.6843], ["Zn", 0.0133, 0.4142, 0.8451], ["Zn", 0.9691, 0.8062, 0.6044], ["Zn", 0.8529, 0.6461, 0.6603], ["O", 0.8337, 0.311, 0.7727], ["Zn", 0.72, 0.2123, 0.8462], ["O", 0.6511, 0.62, 0.9165], ["Zn", 0.5255, 0.9733, 0.6678], ["Zn", 0.4619, 0.6053, 0.7], ["O", 0.5083, 0.0042, 0.5865], ["O", 0.0191, 0.0116, 0.9635], ["O", 0.1827, 0.1446, 0.6971], ["O", 0.3271, 0.1756, 0.9628], ["Zn", 0.5209, 0.495, 0.8019], ["Mg", 0.3351, 0.3515, 0.9495], ["Zn", 0.7623, 0.7755, 0.7035], ["O", 0.8536, 0.5196, 0.9227], ["Zn", 0.0976, 0.1387, 0.7309], ["O", 0.8064, 0.6508, 0.5861], ["O", 0.8483, 0.0484, 0.9212], ["O", 0.6195, 0.5467, 0.836], ["Mg", 0.332, 0.6228, 0.6532], ["O", 0.6681, 0.1268, 0.6934], ["O", 0.8245, 0.1796, 0.9642], ["O", 0.9732, 0.6178, 0.7724]]}, "definitions": "The barrier for holes is the channel's valence edge less the insulator's, and that for electrons is the insulator's conduction edge less the channel's. By our own rule, the glass's valence edge passes over one filled level for every 20 anions, which in oxides usually puts it 0.2 to 0.7 eV under the highest, and with nitrogen can put it further. Its conduction edge passes over up to as many empty levels that are spread over fewer than ten atoms.", "run_times": ["r²SCAN and HSE06 on the channel's crystal (4 atoms): 11 s on 16 vCPUs (Intel Xeon).", "melt, quench and vibrations of the glass with PET-MAD, 6 runs (140 atoms): 1,102 to 3,442 s each on 4 vCPUs (AMD EPYC, Intel Xeon).", "r²SCAN relaxation of the glass in the DFT code, 6 runs (140 atoms): 348 to 850 s each on 16 vCPUs (Intel Xeon).", "levels of the glass in the DFT code, once with HSE06 and twice with dielectric-dependent PBE0, 6 runs (140 atoms): 818 to 3,682 s each on 16 vCPUs (Intel Xeon).", "melt and quench of the insulator on the channel with PET-MAD, 10 runs (327 atoms): 1,669 to 2,288 s each on 16 vCPUs (AMD EPYC).", "r²SCAN relaxation of the stack in the DFT code, 10 runs (417 atoms): 431 to 1,272 s each on 16 vCPUs (Intel Xeon)."]}